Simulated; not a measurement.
{"formula": "W2Pd3Pt4", "space_group": "C2/m", "property": "relaxed structure and formation energy", "method": {"name": "r²SCAN", "program": "our DFT code", "known_error": "On alloys and other crystals with few anions or none in our tests, it missed measured formation enthalpies by 0.05 eV per atom and volumes by 1.5% on average. Its competing phases and elements may have used any of our builds. Put on one zero, their energies agreed within 0.13 meV per atom in nine of ten, but about one magnetic run in fifty ended in another state."}, "notes": ["A learned potential took the relaxation's first steps, and DFT finished it. No distortion of lower symmetry was looked for, except any that an order of spins or orbitals brings, so the crystal may be unstable against one.", "The values with spin–orbit coupling rest on a further run, with no atom moved. All the others leave it out. In our tests on six compounds, our DFT code and VASP differed by 0.01 eV per atom on average in the coupling's effect on the formation energy.", "The hull is built from a list of measured and predicted phases of these elements, in the same method. Most of those were relaxed by a learned potential and then loosely by DFT, which in a few left the potential's cell as it was.", "In our tests the cohesive energies of 22 transition metals missed by 0.4 eV per atom on average, and a compound carries its elements' errors in proportion.", "The states at the Fermi level are averaged over about 0.1 eV.", "A label such as Pd1 counts that element's sites, in the structure's order.", "The formation energy is relative to bcc W, fcc Pd (ferromagnetic in r²SCAN, unlike the real metal; the moments lower that metal by about 10 meV per Pd atom) and fcc Pt.", "Our list of phases has no other structure of this formula, so none was compared."], "values": {"formation_energy_eV_per_atom": -0.234, "energy_above_hull_meV_per_atom": 17, "cohesive_energy_eV_per_atom": 5.9, "band_gap_eV": 0.0, "states_at_fermi_level_per_eV_per_atom": 0.4, "unenhanced_sommerfeld_coefficient_mJ_per_K2_per_mol_of_atoms": 0.95, "density_g_per_cm3": 18.04, "volume_Å3_per_atom": 15.0, "magnetic_order": "none", "formation_energy_with_spin_orbit_eV_per_atom": -0.22, "band_gap_with_spin_orbit_eV": 0.0, "states_at_fermi_level_with_spin_orbit_per_eV_per_atom": 0.41, "dimensions_of_bonding": 3, "is_polar": false, "nearest_neighbours_Å": {"Pd–Pt": 2.7, "W–Pd": 2.71, "W–Pt": 2.71, "Pt–Pt": 2.75}, "neighbours": {"W": "7 Pt at 2.71 to 2.81 Å and 5 Pd (2 at 2.71, 1 at 2.73 and 2 at 2.81 Å) [cuboctahedron]", "Pd1": "8 Pt (2 at 2.70, 4 at 2.75 and 2 at 2.77 Å) and 4 W at 2.81 Å [cuboctahedron]", "Pd2": "3 W (2 at 2.71 and 1 at 2.73 Å), 3 Pd (2 at 2.72 and 1 at 2.86 Å) and 6 Pt at 2.73 to 2.83 Å [cuboctahedron]", "Pt1": "6 Pd at 2.70 to 2.83 Å, 3 W (2 at 2.71 and 1 at 2.76 Å) and 3 Pt (2 at 2.76 and 1 at 2.91 Å) [cuboctahedron]", "Pt2": "4 Pt (2 at 2.75 and 2 at 2.76 Å), 4 Pd (2 at 2.75, 1 at 2.77 and 1 at 2.79 Å) and 4 W (2 at 2.77, 1 at 2.80 and 1 at 2.81 Å) [cuboctahedron]"}, "shortest_distances_of_other_pairs_Å": {"W–W": 3.9}, "lowest_mixture_of_other_formulas": [{"formula": "WPt2", "space_group": "Immm", "share_of_atoms": 0.5, "formation_energy_eV_per_atom": -0.348, "structure_is_from": "the Materials Project"}, {"formula": "WPd6Pt2", "space_group": "C2/m", "share_of_atoms": 0.5, "formation_energy_eV_per_atom": -0.153, "structure_is_from": "Alexandria"}], "energy_above_that_mixture_meV_per_atom": 17}, "structure": {"cell": {"a": 8.739, "b": 3.897, "c": 8.321, "beta": 107.65}, "sites": [["W", "4i", 0.3304, 0, 0.7712], ["Pd", "2a", 0, 0, 0], ["Pd", "4i", 0.328, 0, 0.442], ["Pt", "4i", 0.001, 0, 0.3252], ["Pt", "4i", 0.3321, 0, 0.1083]], "relaxed_in": "r²SCAN", "before_relaxation": {"source": "a calculated one from the Alexandria database", "space_group": "C2/m", "cell": {"a": 8.813, "b": 3.931, "c": 8.384, "beta": 107.81}, "sites": [["W", "4i", 0.33, 0, 0.7714], ["Pd", "2a", 0, 0, 0], ["Pd", "4i", 0.3284, 0, 0.442], ["Pt", "4i", 0.001, 0, 0.3252], ["Pt", "4i", 0.3323, 0, 0.1085]]}}, "notes_on_the_results": {"notes": ["No lower state came from starting with parallel or opposed spins."]}, "run_times": {"relaxation_and_ground_state": ["The learned potential PET-MAD, first guess at the structure, which DFT may not use (9 atoms): 15 s on 4 vCPUs (AMD EPYC).", "Our DFT code, r²SCAN single point, 8 runs (9 atoms): from 7 s (72 k-points, spin-polarised) to 29 s (240 k-points, spin-polarised, light settings) on 4 vCPUs (AMD EPYC), summing to 2.0 min.", "Our DFT code, r²SCAN single point, 5 runs: from 11 s (9 atoms, 675 k-points) to 29 s (18 atoms, 144 k-points, spin-polarised, light settings) on 16 vCPUs (AMD EPYC), summing to 1.8 min.", "Our DFT code, r²SCAN relaxation (9 atoms, 288 k-points, 6 steps): 13 s on 16 vCPUs (AMD EPYC).", "Our DFT code, r²SCAN single point with band energies (9 atoms, 320 k-points, bands at 432 k-points): 17 s on 16 vCPUs (AMD EPYC).", "Our DFT code, r²SCAN single point with density of states (9 atoms, 144 k-points, 1,152-point k-mesh for the density of states): 13 s on 16 vCPUs (AMD EPYC).", "Our DFT code, r²SCAN+SOC single point with density of states (9 atoms, 144 k-points, 1,152-point k-mesh for the density of states): 36 s on 16 vCPUs (AMD EPYC).", "Together these used 58 vCPU-minutes."]}}